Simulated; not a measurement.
{"formula": "FrAgCl3", "space_group": "Pm-3m", "property": "relaxed structure and formation energy", "method": {"name": "r²SCAN+rVV10", "program": "dft", "known_error": "On compounds with a large volume per atom in our tests, it missed measured formation enthalpies by 0.06 eV per atom and volumes by 1.7% on average."}, "notes": ["A learned potential took the relaxation's first steps, and DFT finished it. No distortion of lower symmetry was looked for, except any that an order of spins or orbitals brings, so the crystal may be unstable against one.", "The values with spin–orbit coupling rest on a further run, with no atom moved. All the others leave it out.", "The hull is built from a list of measured and predicted phases of these elements, in the same method. Most of those were relaxed by a learned potential and then loosely by DFT, which in a few left the potential's cell as it was.", "The states at the Fermi level are averaged over about 0.1 eV.", "The formation energy is relative to bcc Fr (a calculated form, as the solid has never been made), fcc Ag and Cl₂ molecules.", "Nearly all the compounds of Fr from which the hull is built are copies of like elements' compounds, so a missing competing phase is likelier than usual.", "Francium has no stable isotope, so this crystal is radioactive."], "caution": "Some of these results are doubtful; see the notes after them.", "structure": {"cell": {"a": 5.133}, "sites": [["Fr", "1a", 0, 0, 0], ["Ag", "1b", 0.5, 0.5, 0.5], ["Cl", "3c", 0, 0.5, 0.5]], "relaxed_in": "r²SCAN+rVV10", "before_relaxation": {"source": "a guess, made by putting other elements into another crystal's structure, with its cell estimated from like compounds, by learned potentials and a fit to DFT's volumes", "space_group": "Pm-3m", "cell": {"a": 5.199}, "sites": [["Fr", "1a", 0, 0, 0], ["Ag", "1b", 0.5, 0.5, 0.5], ["Cl", "3c", 0, 0.5, 0.5]]}}, "values": {"formation_energy_eV_per_atom": -1.381, "energy_above_hull_meV_per_atom": 0, "band_gap_eV": 0.0, "states_at_fermi_level_per_eV_per_atom": 0.26, "unenhanced_sommerfeld_coefficient_mJ_per_K2_per_mol_of_atoms": 0.6, "density_g_per_cm3": 5.37, "volume_Å3_per_atom": 27.05, "magnetic_order": "none", "formation_energy_with_spin_orbit_eV_per_atom": -1.381, "band_gap_with_spin_orbit_eV": 0.0, "states_at_fermi_level_with_spin_orbit_per_eV_per_atom": 0.26, "dimensions_of_bonding": 3, "is_polar": false, "nearest_neighbours_Å": {"Ag–Cl": 2.57, "Fr–Cl": 3.63}, "neighbours": {"Fr": "12 Cl at 3.63 Å [FrCl₁₂ cuboctahedron]", "Ag": "6 Cl at 2.57 Å [AgCl₆ octahedron]", "Cl": "2 Ag at 2.57 Å (180° apart) and 4 Fr at 3.63 Å"}, "lowest_mixture_of_other_formulas": [{"formula": "Fr4Ag3Cl10", "space_group": "I4/mmm", "share_of_atoms": 0.85, "formation_energy_eV_per_atom": -1.479, "structure_is_by_analogy": true}, {"formula": "Ag3Cl5", "space_group": "C2/m", "share_of_atoms": 0.133, "formation_energy_eV_per_atom": -0.621, "structure_is_by_analogy": true}, {"formula": "Cl2", "space_group": "Cmce", "share_of_atoms": 0.017, "formation_energy_eV_per_atom": -0.207, "structure_is_from": "the Materials Project"}], "energy_above_that_mixture_meV_per_atom": -38}, "notes_on_the_results": {"notes": ["Through its 6 Cl, Ag shares corners with 6 Ag (Ag–Cl–Ag 180°). That count leaves out Fr.", "Another structure of this formula, one built by analogy with a form of CsAgCl₃, in space group I4/mmm, lies 2 meV per atom below the crystal, which counts as a tie, and has nearly the same volume.", "The relaxed crystal is itself among the listed phases, one built by analogy.", "No lower state came from starting with parallel or opposed spins. The first, coarse run had moments, which died in the relaxation.", "By the formula's charges, there are holes on its Ag or its anions, which r²SCAN+rVV10 may spread too far. So the real crystal may have moments or a gap, as most other salts with such holes do in our calculations."]}, "run_times": {"relaxation_and_ground_state": ["The learned potential PET-MAD, first guess at the structure, which DFT may not use (5 atoms): 10 s on 4 vCPUs (Intel Xeon).", "r²SCAN+rVV10 single point, 12 runs: from 7 s (5 atoms, 128 k-points, light settings) to 43 s (10 atoms, 64 k-points, spin-polarised, light settings) on 4 vCPUs (Intel Xeon), summing to 5.1 min.", "r²SCAN+rVV10 relaxation, 2 runs (5 atoms, 250 k-points, spin-polarised, 3 steps): 44 to 77 s each on 4 vCPUs (Intel Xeon).", "r²SCAN+rVV10 single point with band energies (5 atoms, 500 k-points, bands at 78 k-points): 17 s on 4 vCPUs (Intel Xeon).", "r²SCAN+rVV10 single point with density of states (5 atoms, 128 k-points, 1,024-point k-mesh for the density of states): 14 s on 4 vCPUs (Intel Xeon).", "r²SCAN+rVV10+SOC single point with density of states (5 atoms, 128 k-points, 1,024-point k-mesh for the density of states): 20 s on 16 vCPUs (Intel Xeon).", "Together these used 37 vCPU-minutes."]}}